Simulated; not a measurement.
{"formula": "Li2SnVBr6", "space_group": "R3", "property": "Mössbauer parameters", "of": {"nucleus": "119Sn"}, "method": {"name": "r²SCAN+rVV10", "program": "dft", "known_error": "In our tests its isomer shifts missed 27 measured ones by 0.12 mm/s on average, and its splittings were typically a quarter off, and too large for tin(II)."}, "notes": ["The parameters are for atoms at rest. Velocities are for the γ ray of 23.87 keV. They are calculated without the U, on the structure and in the magnetic order that r²SCAN+U+rVV10 gave. The splitting has the sign of eQVzz, for the excited level's tabulated quadrupole moment Q of −132 mb (Stone, IAEA, INDC(NDS)-0833, 2021).", "The hyperfine field rests on the calculated magnetic order, leaves out its orbital and dipolar parts, and isn't given as a value. At Sb in Pd₂MnSb it was 15% too large (Phys. Rev. C 13, OSTI 7362589).", "The isomer shift is against CaSnO₃ or SnO₂, from the density at the nucleus by a straight line that is fitted to the measured shifts of 27 sites. How well it ranks similar crystals hasn't been tested.", "Spin–orbit coupling is left out, which can move the gradients at and beside Sn. In our tests it moved some heavy elements' by next to nothing, and Bi's in Bi₂Se₃ by over half.", "The gradients are those of the magnetic state, whose order, uneven filling of the orbitals or slight distortion can give a site a gradient or an asymmetry that the structure's symmetry forbids.", "The remaining notes are on the crystal's structure and ground state.", "In our tests on five chlorides and bromides, the gap in r²SCAN with a U was up to 1.5 eV too narrow.", "r²SCAN+U+rVV10 can choose the wrong magnetic order, or give one to a crystal that really has none."], "values": {"sites": {"Sn": {"isomer_shift_mm_per_s": 4.23, "quadrupole_splitting_mm_per_s": -0.05, "Vzz_1e21_V_per_m2": 0.56, "asymmetry": 0, "Vzz_axis": "along c", "contact_hyperfine_field_T": null}}}, "structure": {"cell": {"a": 6.876, "c": 18.978}, "sites": [["Li", "3a", 0, 0, 0], ["Li", "3a", 0, 0, 0.4902], ["Sn", "3a", 0, 0, 0.1879], ["V", "3a", 0, 0, 0.6797], ["Br", "9b", 0.0008, 0.3328, 0.7523], ["Br", "9b", 0.0145, 0.6305, 0.2596]], "relaxed_in": "r²SCAN+U+rVV10 (U = 1 eV on V)", "starting_structure": "a calculated one from the Alexandria database"}, "ground_state": {"method": "r²SCAN+U+rVV10", "program": "dft", "energy_above_hull_meV_per_atom": 50, "magnetic_order": "antiferromagnetic"}, "notes_on_the_results": {"notes": ["At Sn the calculation gives a contact hyperfine field of size 0.9 T.", "By Löwdin's projections, Sn's valence shell holds 1.95 s and 1.44 p electrons, of which the p orbital along the axis of Vzz holds 0.48 electrons, and the two across it 0.48 each on average. These counts move charge from anions to cations, so they compare only between sites with like neighbours, and to about 0.03 electron. In our tests an imbalance of under 0.2 electron followed the gradient poorly. In a few test crystals an s electron was worth about +3.6 mm/s of shift, and a p electron −0.4."]}, "run_times": {"this_property": ["r²SCAN+rVV10 single point, 2 runs (20 atoms, spin-polarised): 6 s (25 k-points) and 19 s (98 k-points) on 16 vCPUs (Intel Xeon).", "r²SCAN+rVV10 single point with electric field gradients (20 atoms, 98 k-points, spin-polarised): 80 s on 16 vCPUs (Intel Xeon).", "r²SCAN+rVV10 single point (20 atoms, 98 k-points, spin-polarised): 89 s on 16 vCPUs (Intel Xeon).", "Together these used 52 vCPU-minutes."]}}